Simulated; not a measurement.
{"formula": "YBO2Te", "space_group": "Cmc2_1", "property": "surface energy and band edges", "of": {"face": "(1 0 0)", "termination": "YBO2Te, with YBO2Te at 3.05 Å beneath it as cut"}, "method": {"name": "r²SCAN on a slab, with HSE06 for the band edges that are marked so", "program": "dft", "known_error": "In our tests on ten faces, ionisation energies were on average 0.4 eV off in HSE06 and 0.8 in r²SCAN, and up to 1.1 and 1.7 too low (MgO), and seven faces' affinities 0.3 and 0.4 eV off on average, and up to 0.9 and 1.2; the surface energy is untested."}, "notes": ["The cut breaks 5.7 Y–Te (3.05 Å) bonds per nm², for the two new faces together.", "The slab is bare and stoichiometric. A learned potential (PET-OMat) chose its cut and starting positions, from which r²SCAN relaxed it, with its middle held. A reconstruction may have been missed.", "The values leave out spin–orbit coupling.", "The remaining notes are on the crystal's structure and ground state.", "The gap in r²SCAN is typically 20 to 30% too narrow, by our tests."], "values": {"surface_energy_J_per_m2": 0.42, "ionisation_energy_eV": 4.31, "electron_affinity_eV": 2.65, "ionisation_energy_hse06_eV": 4.51, "electron_affinity_hse06_eV": 2.44, "gap_at_face_eV": 1.66, "tensile_surface_stress_averaged_over_directions_N_per_m": 0.4, "outer_atoms_move_out_from_slab_middle_A": {"Y": -0.16, "B": 0.25, "O": 0.26, "Te": 0.03}}, "structure": {"cell": {"a": 6.101, "b": 16.483, "c": 4.229}, "sites": [["Y", "4a", 0, 0.1783, 0], ["B", "4a", 0, 0.0403, 0.4151], ["O", "4a", 0, 0.0308, 0.0871], ["O", "4a", 0, 0.1164, 0.5153], ["Te", "4a", 0, 0.3227, 0.5057]], "relaxed_in": "r²SCAN", "starting_structure": "a guess, made by putting other elements into another crystal's structure, and relaxing or resizing it with learned potentials", "slab": {"atoms": 60, "thickness_A": 18.3, "surface_cell": {"a": 4.23, "b": 16.48, "gamma": 90.0}}}, "ground_state": {"method": "r²SCAN", "program": "dft", "energy_above_hull_meV_per_atom": 0, "magnetic_order": "none"}, "run_times": {"this_property": ["The learned potential PET-OMat, first guess at the structure, which DFT may not use (10 atoms): 10 s on 4 vCPUs (AMD EPYC).", "The learned potential PET-OMat, screening and relaxations of candidate slabs, 3 runs (at most 128 atoms): from 47 s to 4.9 min (both of those: 1 face) on 16 vCPUs, summing to 10 min.", "r²SCAN relaxation in a fixed cell, 7 runs (cell with vacuum): from 14 s (40 atoms, 4 k-points, 6 steps) to 2.7 min (50 atoms, 4 k-points, 31 steps) on 16 vCPUs, summing to 6.0 min.", "r²SCAN single point, 7 runs (cell with vacuum): from 12 s (40 atoms, 15 k-points) to 31 s (50 atoms, 5 k-points) on 16 vCPUs, summing to 2.4 min.", "r²SCAN single point, 6 runs: from 13 s (10 atoms, 75 k-points) to 44 s (50 atoms, 3 k-points, cell with vacuum) on 4 vCPUs (Intel Xeon), summing to 2.5 min.", "r²SCAN single point with band energies, 3 runs (cell with vacuum): from 69 s (80 atoms, 5 k-points, bands at 15 k-points) to 89 s (60 atoms, 10 k-points, bands at 21 k-points) on 16 vCPUs, summing to 3.9 min.", "r²SCAN single point with band energies, 2 runs (10 atoms, bands at 1 k-point): 7 s (32 k-points) and 15 s (48 k-points) on 4 vCPUs (Intel Xeon).", "HSE06 single point with band energies (10 atoms, 48 k-points, bands at 1 k-point): 9 s on 16 vCPUs (AMD EPYC).", "HSE06 single point, 3 runs (cell with vacuum): from 48 s (30 atoms, 6 k-points) to 65 s (40 atoms, 3 k-points) on 16 vCPUs, summing to 2.7 min.", "Together these used 6.9 vCPU-hours.", "These runs were for 4 cuts of its faces together."]}}